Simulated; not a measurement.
{"formula": "GdIr3B2", "space_group": "P6/mmm", "property": "Mössbauer parameters", "of": {"nucleus": "155Gd"}, "method": {"name": "r²SCAN", "program": "dft", "known_error": "In our tests its isomer shifts missed 17 measured ones by 0.02 mm/s on average, of a range of 0.7."}, "notes": ["The parameters are for atoms at rest. Velocities are for the γ ray of 86.5 keV. The coupling is eQVzz, for the ground level's tabulated quadrupole moment Q of +1270 mb (Stone, IAEA, INDC(NDS)-0833, 2021).", "The isomer shift is against a source in SmPd₃, from the density at the nucleus by a straight line that is fitted to the measured shifts of 17 sites. Thirteen of those sites are in closely related silicides, and none is in an oxide. In our tests on three metals, Vzz was 0.4 to 1.6 times the measured one.", "Spin–orbit coupling is left out, which can move the gradients at and beside Gd and Ir. In our tests it moved some heavy elements' by next to nothing, and Bi's in Bi₂Se₃ by over half.", "The gradients are those of the magnetic state, whose order, uneven filling of the orbitals or slight distortion can give a site a gradient or an asymmetry that the structure's symmetry forbids.", "The remaining notes are on the crystal's structure and ground state.", "r²SCAN can choose the wrong magnetic order in a metal."], "caution": "The crystal's structure or ground state is in some doubt; see the notes after the results.", "values": {"sites": {"Gd": {"isomer_shift_mm_per_s": 0.44, "quadrupole_coupling_mm_per_s": 9.08, "Vzz_1e21_V_per_m2": 20.6, "asymmetry": 0, "Vzz_axis": "along c (towards a neighbouring Gd)"}}}, "structure": {"cell": {"a": 5.612, "c": 2.945}, "sites": [["Gd", "1a", 0, 0, 0], ["Ir", "3g", 0.5, 0, 0.5], ["B", "2c", "1/3", "2/3", 0]], "relaxed_in": "r²SCAN", "starting_structure": "a calculated one from the Materials Project"}, "ground_state": {"method": "r²SCAN", "program": "dft", "energy_above_hull_meV_per_atom": 10, "magnetic_order": "ferromagnetic", "kind_of_order_is_decided_in_this_method": false}, "notes_on_the_results": {"notes": ["No hyperfine field is given, since in our tests at Eu and Gd its contact part was 3 to 8 times the whole measured field.", "The remaining notes are on the crystal's structure and ground state.", "The magnetic order is undecided, since the lowest states are too close to rank with confidence."]}, "run_times": {"this_property": ["r²SCAN single point with electric field gradients, 2 runs (6 atoms, spin-polarised): 20 s (3,168 k-points) and 40 s (6,300 k-points) on 16 vCPUs (AMD EPYC)."]}}